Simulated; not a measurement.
{"property": "segregation of a dopant, solute or vacancy to a planar fault", "host": "Cu", "host_structure": "fcc", "fault": "coherent twin boundary on (1 1 1)", "guest": "Sb on a site of Cu", "series": ["Guests on sites of Cu at the coherent twin boundary on (1 1 1) in fcc Cu"], "definition": "A segregation energy is that of the cell with the guest at a site, less that with it at the reference, 8.3 Å from the fault's middle. A negative one means that the fault binds the guest.", "method": "r²SCAN, with plane waves and PAW, in a fixed periodic cell of 192 sites, in which the faults lie 17 Å apart and the guest 8.8 Å from its images. The learned potential PET-MAD, which knows no charge, relaxed 15 starts, with the guest or its neighbours pushed off each site. r²SCAN relaxed every atom, from each ideal site, keeping each start's symmetry. The plane waves faded out smoothly about a cutoff of 450 eV, with Gaussian smearing of 0.2 eV, and energies are taken to zero width. It was relaxed on 4×4×1 k-points, and its energy is on 7×7×2. The DFT code's search for lower electronic states ran on each final structure, on the coarser mesh, and included magnetic ones. PBEsol and RPBE repeated the main sites as single points on r²SCAN's structures, at 360 and 360 eV. The structures were scaled by 0.997 for PBEsol and 1.027 for RPBE, which brings the pure host to that functional's own volume. There is no spin–orbit coupling, and no vibration or temperature. Neighbours are listed out to 3.08 Å, or to 1.22 times the nearest one's distance if that is more.", "known_errors": "No segregation energy has been checked directly. The changes that they imply in an intrinsic fault's energy missed their check against four measured alloys of Cu and Ag, with 5 to 10% of solute: all fell, as measured, but the median error was 75% (8 mJ/m²), and the three of Cu fell too far. Wider or longer cells, or denser k-meshes, moved the energies of ten substitutional solutes in nonmagnetic elemental metals by 0.005 eV (5%) on average, and at most by 0.02. Larger cells weren't tried in compounds. A search with three times the starts and no symmetry changed one of 13 cases drawn at random, none of them an interstitial, by over 0.01 eV. That was Ni in TiN, by 0.06, which can leave its site in several directions. A metal's expansion is an estimate, corrected by the finer mesh's stress and a guessed stiffness, and can differ by 0.05 Å from its relaxed structure's.", "segregation_energy_on_the_site_nearest_the_fault's_middle_eV": {"r2SCAN": -0.078, "PBEsol": -0.079, "RPBE": -0.062}, "agreement": "The methods agree on the sign. They span 0.017, or 23% of their mean size.", "sites": [{"height_ang": 0.0, "segregation_energy_eV": {"r2SCAN": -0.078, "PBEsol": -0.079, "RPBE": -0.062}, "r2SCAN": {"without_the_guest": {"stacking": "hexagonal", "neighbours_ang": "12 Cu at 2.530", "bader_charge_e": 0.0}, "neighbours_ang": "6 Cu at 2.606, 6 Cu at 2.635", "move_off_the_site_ang": 0.0, "bader_charge_e": 0.08, "segregation_on_the_coarser_mesh_eV": -0.065}}, {"height_ang": -2.07, "segregation_energy_eV": {"r2SCAN": -0.064, "PBEsol": -0.067, "RPBE": -0.05}, "r2SCAN": {"without_the_guest": {"stacking": "cubic", "neighbours_ang": "9 Cu at 2.528, 3 Cu at 2.532", "bader_charge_e": 0.0}, "neighbours_ang": "6 Cu at 2.606, 6 Cu at 2.634", "move_off_the_site_ang": 0.0, "bader_charge_e": 0.08, "segregation_on_the_coarser_mesh_eV": -0.049}}, {"height_ang": -4.13, "segregation_energy_eV": {"r2SCAN": -0.006}, "r2SCAN": {"without_the_guest": {"stacking": "cubic", "neighbours_ang": "12 Cu at 2.528", "bader_charge_e": 0.0}, "neighbours_ang": "6 Cu at 2.606, 6 Cu at 2.634", "move_off_the_site_ang": 0.0, "bader_charge_e": 0.09, "segregation_on_the_coarser_mesh_eV": -0.004}}, {"height_ang": -6.2, "segregation_energy_eV": {"r2SCAN": -0.001}, "r2SCAN": {"without_the_guest": {"stacking": "cubic", "neighbours_ang": "12 Cu at 2.528", "bader_charge_e": 0.0}, "neighbours_ang": "6 Cu at 2.606, 6 Cu at 2.635", "move_off_the_site_ang": 0.0, "bader_charge_e": 0.08, "segregation_on_the_coarser_mesh_eV": -0.007}}, {"height_ang": -8.26, "role": "the reference", "stands_at_eV": 0.0, "r2SCAN": {"without_the_guest": {"stacking": "cubic", "neighbours_ang": "12 Cu at 2.528", "bader_charge_e": 0.0}, "neighbours_ang": "6 Cu at 2.606, 6 Cu at 2.635", "move_off_the_site_ang": 0.0, "bader_charge_e": 0.08}}], "change_in_the_fault's_energy_for_each_percent_of_those_sites_mJ_per_m2": {"about": "It's an estimate for dilute guests spread at random, with no segregation. One part sums the energies on the 5 atomic planes of Cu nearest the fault, and is uncertain by about 0.7, from the reference alone. The other is from the fault's own stress, as each per cent changes the lattice by +0.338%, taken as alike along all axes.", "r2SCAN": -5.7, "its_parts": {"from_the_sites": -6.3, "from_the_lattice": 0.6}}, "relaxation_volume_at_the_reference_from_the_cell's_pressure_r2SCAN_ang3": 11.6, "clean_fault_r2SCAN": {"energy_mJ_per_m2": 24.3, "expansion_along_the_normal_ang": 0.01, "volume_for_each_site_ang3": 11.43}, "perfect_crystal_r2SCAN": {"space_group": "Fm-3m (225)", "unstrained_cell_to_which_the_indices_refer": {"a_ang": 3.576, "b_ang": 3.576, "c_ang": 3.576, "alpha": 90.0, "beta": 90.0, "gamma": 90.0}, "bulk_modulus_at_fixed_shape_and_sites_GPa": 162}, "structures_r2SCAN": {"about": "The atoms are those nearest the guest, in Å from it, with z along the fault's normal.", "cell_ang": [[7.585, -4.379, 0.0], [0.0, 8.759, 0.0], [0.0, 0.0, 33.043]], "at_a_height_of_0.0_ang": ["Sb 0.000 0.000 0.000", "Cu 1.309 2.254 0.000", "Cu 2.606 0.007 0.000", "Cu -1.297 -2.261 0.000", "Cu 1.297 -2.261 0.000", "Cu -2.606 0.007 0.000", "Cu -1.309 2.254 0.000", "Cu -1.305 0.753 -2.162", "Cu -1.305 0.753 2.162", "Cu 0.000 -1.507 -2.162", "Cu 0.000 -1.507 2.162", "Cu 1.305 0.753 -2.162", "Cu 1.305 0.753 2.162", "Cu -2.532 -1.462 -2.098", "Cu -2.532 -1.462 2.098", "Cu 2.532 -1.462 -2.098", "Cu 2.532 -1.462 2.098", "Cu 0.000 2.923 -2.098", "Cu 0.000 2.923 2.098", "Cu -3.788 -2.187 0.000", "Cu 0.000 4.373 0.000", "Cu 3.788 -2.187 0.000", "Cu -2.543 2.927 -2.095", "Cu -2.543 2.927 2.095", "Cu 1.264 -3.665 -2.095", "Cu 1.264 -3.665 2.095", "Cu -1.265 -0.731 -4.185", "Cu -1.265 -0.731 4.185", "Cu 0.000 1.461 -4.185", "Cu 0.000 1.461 4.185"], "at_the_reference": ["Sb 0.000 0.000 0.000", "Cu 1.303 2.257 0.000", "Cu 2.606 0.000 0.000", "Cu -1.303 -2.257 0.000", "Cu 1.303 -2.257 0.000", "Cu -2.606 0.000 0.000", "Cu -1.303 2.257 0.000", "Cu 1.305 0.754 -2.161", "Cu -1.305 -0.754 2.161", "Cu 1.305 -0.754 2.161", "Cu 0.000 -1.507 -2.161", "Cu 0.000 1.507 2.161", "Cu -1.305 0.754 -2.161", "Cu 2.533 1.462 2.098", "Cu -2.533 -1.462 -2.098", "Cu 0.000 -2.925 2.098", "Cu 2.533 -1.462 -2.098", "Cu -2.533 1.462 2.098", "Cu 0.000 2.925 -2.098", "Cu 3.793 2.190 0.000", "Cu 0.000 4.379 0.000", "Cu 3.793 -2.190 0.000", "Cu 2.541 -2.927 2.090", "Cu 1.264 -3.664 -2.090", "Cu -1.264 3.664 2.090", "Cu -2.541 2.927 -2.090", "Cu 1.266 0.731 4.184", "Cu -1.266 -0.731 -4.184", "Cu 0.000 -1.461 4.184", "Cu 1.266 -0.731 -4.184"]}, "run_times": ["r²SCAN relaxation of the perfect crystal, in the DFT code (1 atoms): 12 s on 8 vCPUs (AMD EPYC).", "r²SCAN relaxation of a fault, with single points of it and of the perfect crystal, in the DFT code, in which at least one calculation stopped for want of memory (16 atoms): 551 s on 16 vCPUs (AMD EPYC).", "a search of a guest's sites and forms on the learned potential PET-MAD (192 atoms): 65 s on 16 vCPUs (Intel Xeon).", "r²SCAN runs of the wide cell without a guest, in the DFT code, 2 runs (192 atoms): 68 to 359 s each on 16 vCPUs (AMD EPYC).", "r²SCAN relaxation and single point of a guest at one site, in the DFT code, 5 runs (192 atoms): 1,480 to 1,716 s each on 16 vCPUs (AMD EPYC).", "PBEsol search for the perfect crystal's volume, in the DFT code (1 atoms): 4 s on 8 vCPUs (AMD EPYC).", "PBEsol single points on r²SCAN's structures, in the DFT code, 3 runs (192 atoms): 451 to 568 s each on 16 vCPUs (AMD EPYC).", "RPBE search for the perfect crystal's volume, in the DFT code (1 atoms): 6 s on 8 vCPUs (AMD EPYC).", "RPBE single points on r²SCAN's structures, in the DFT code, 3 runs (192 atoms): 458 to 946 s each on 16 vCPUs (AMD EPYC)."]}